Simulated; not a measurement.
{"series": "Rh(acac)(CO)2* → Rh(CH3C(O)CHC(CH2)O)(CO)2* + H* (acac is acetylacetonate, C5H7O2) on Rh(111)", "what_changes": "the layer that covers the face", "about": "These values are gathered from the members' own records, and the series may have further members that aren't given here. A pair of members is compared in the methods that have both. The methods disagree on it if two put it in opposite orders, each by more than any stated margin, and it's otherwise too close to tell if one is within that margin. Signs are counted likewise. A percentage is null where the mean size is within the margin. Agreement between methods doesn't show that they're right.", "quantities": [{"quantity": "the top above the free molecule, in eV", "methods_and_checks": ["Plane-wave PAW DFT. rev-vdW-DF2 made the structures and vibrations, from starts that learned potentials proposed, and r²SCAN+rVV10, optB88-vdW and RPBE are single points on those structures. optB88-vdW is close kin to rev-vdW-DF2, so their agreement shows little. RPBE has no dispersion, so it binds large fragments too weakly, to the slab and to each other. A star marks what is adsorbed. Energies are electronic, with no zero-point energy unless they say so. PET-MAD ran with D3 dispersion. A covered cell keeps its whole layer, and no barrier to getting through that is counted. Against 15 barriers of small molecules on Ru, Rh, Ir and NiAl, derived from measurements (three are those of functionals that match molecular beams, one of them RPBE), the mean absolute error was 0.41 eV (46% of the mean size) in rev-vdW-DF2, 0.50 (55%) in r²SCAN+rVV10, 0.35 (39%) in optB88-vdW and 0.16 (18%) in RPBE. On average rev-vdW-DF2 put the 7 from the gas 0.56 eV (77%) too low, the 5 splittings on the surface 0.29 eV (31%) too low and the 3 recombinations 0.28 eV (22%) too high. In rev-vdW-DF2, 29 differences between them of over 0.2 eV (0.87 on average) were 58% off, and 86% had the right sign. So rev-vdW-DF2 missed our pass mark (0.2 eV and 25%, with differences under 50% off and 85% right in sign). RPBE met it. Trends between faces are barely tested. No measured case had a halogen, a precursor or a large ligand, or was on Mo or a silicide. That check is of clean faces. Among spectators only two values were checked, water's binding among O on Ru and CO's barrier to burning among O on Rh (with 0.44 of a layer, against the measured 0.5), and the mean absolute error was 0.18 eV (20% of the mean size) in rev-vdW-DF2, 0.33 (37%) in r²SCAN+rVV10, 0.18 (21%) in optB88-vdW and 0.27 (30%) in RPBE. These are too few for a pass."], "members": [{"member": "none", "rev-vdW-DF2": -2.92, "r²SCAN+rVV10": -3.62, "optB88-vdW": -2.84, "RPBE": -0.25}, {"member": "acac*, 2 in the cell, or 1.3 a nm² (acac is acetylacetonate, C5H7O2)", "rev-vdW-DF2": -2.73, "r²SCAN+rVV10": -3.45, "optB88-vdW": -2.72, "RPBE": 0.41}, {"member": "CO*, 6 in the cell, or 3.8 a nm²", "rev-vdW-DF2": -3.05, "r²SCAN+rVV10": -3.75, "optB88-vdW": -3.05, "RPBE": -0.05}, {"member": "NH*, 6 in the cell, or 3.8 a nm²", "rev-vdW-DF2": -2.45, "r²SCAN+rVV10": -3.14, "optB88-vdW": -2.41, "RPBE": 0.36}, {"member": "C2H5*, 8 in the cell, or 5.1 a nm²", "note": "Its own record lists doubts.", "rev-vdW-DF2": 0.58, "r²SCAN+rVV10": -0.14, "optB88-vdW": 0.79, "RPBE": 4.53}, {"member": "H*, 8 in the cell, or 5.1 a nm²", "rev-vdW-DF2": -2.82, "r²SCAN+rVV10": -3.53, "optB88-vdW": -2.73, "RPBE": -0.05}, {"member": "O*, 8 in the cell, or 5.1 a nm²", "rev-vdW-DF2": -2.11, "r²SCAN+rVV10": -2.84, "optB88-vdW": -2.06, "RPBE": 0.83}, {"member": "NH*, 9 in the cell, or 5.7 a nm²", "note": "Its own record lists doubts.", "rev-vdW-DF2": -1.7, "r²SCAN+rVV10": -2.41, "optB88-vdW": -1.61, "RPBE": 1.45}, {"member": "CH3*, 10 in the cell, or 6.4 a nm²", "note": "Its own record lists doubts.", "rev-vdW-DF2": -1.23, "r²SCAN+rVV10": -1.8, "optB88-vdW": -1.34, "RPBE": 2.11}, {"member": "CO*, 12 in the cell, or 7.6 a nm²", "note": "Its own record lists doubts.", "rev-vdW-DF2": -1.43, "r²SCAN+rVV10": -2.34, "optB88-vdW": -1.44, "RPBE": 2.61}, {"member": "H*, 16 in the cell, or 10.2 a nm²", "rev-vdW-DF2": -2.48, "r²SCAN+rVV10": -3.17, "optB88-vdW": -2.4, "RPBE": 0.3}, {"member": "O*, 16 in the cell, or 10.2 a nm²", "rev-vdW-DF2": 0.44, "r²SCAN+rVV10": 0.15, "optB88-vdW": 0.21, "RPBE": 2.25}, {"member": "Si*, 16 in the cell, or 10.2 a nm²", "rev-vdW-DF2": -1.94, "r²SCAN+rVV10": -2.65, "optB88-vdW": -1.96, "RPBE": -0.43}, {"member": "Al*, 18 in the cell, or 11.4 a nm²", "note": "Its own record lists doubts. ", "rev-vdW-DF2": -2.87, "r²SCAN+rVV10": -3.31, "optB88-vdW": -3.06, "RPBE": -1.0}, {"member": "Zn*, 25 in the cell, or 15.9 a nm²", "rev-vdW-DF2": 0.52, "r²SCAN+rVV10": 0.1, "optB88-vdW": 0.32, "RPBE": 2.5}, {"member": "B*, 37 in the cell, or 23.5 a nm²", "note": "Its own record lists doubts. ", "rev-vdW-DF2": -1.57, "r²SCAN+rVV10": -1.62, "optB88-vdW": -1.43, "RPBE": 0.94}], "agreement": {"margin": 0.05, "all methods but RPBE": {"on_each_member's_sign": {"agree": 15, "disagree": 1}, "on_each_pair's_order": {"agree": 109, "disagree": 7, "too_close_to_tell": 4}}, "all methods": {"on_each_member's_sign": {"agree": 5, "disagree": 9, "too_close_to_tell": 2}, "on_each_pair's_order": {"agree": 94, "disagree": 21, "too_close_to_tell": 5}}, "r²SCAN+rVV10 against rev-vdW-DF2": {"on_each_member's_sign": {"agree": 15, "disagree": 1}, "on_each_pair's_order": {"agree": 111, "disagree": 5, "too_close_to_tell": 4}, "mean_difference": -0.61, "mean_absolute_difference_as_percent_of_the_mean_size": 31.6, "mean_absolute_difference_in_changes_between_members_as_percent_of_their_mean_size": 15.4}, "optB88-vdW against rev-vdW-DF2": {"on_each_member's_sign": {"agree": 16, "disagree": 0}, "on_each_pair's_order": {"agree": 114, "disagree": 0, "too_close_to_tell": 6}, "mean_difference": 0.00187, "mean_absolute_difference_as_percent_of_the_mean_size": 5.0, "mean_absolute_difference_in_changes_between_members_as_percent_of_their_mean_size": 10.4}, "RPBE against rev-vdW-DF2": {"on_each_member's_sign": {"agree": 6, "disagree": 8, "too_close_to_tell": 2}, "on_each_pair's_order": {"agree": 101, "disagree": 14, "too_close_to_tell": 5}, "mean_difference": 2.77, "mean_absolute_difference_as_percent_of_the_mean_size": 143.5, "mean_absolute_difference_in_changes_between_members_as_percent_of_their_mean_size": 59.7}}}]}